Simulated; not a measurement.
{"formula": "Mg3MnH7", "space_group": "P6_3/mmc", "property": "elastic stiffness", "method": {"name": "r²SCAN, from the stresses under strains of about 1% with the atoms relaxed, at 0 K", "program": "dft", "known_error": "In our tests of r²SCAN on semiconductors and insulators without moments, the bulk modulus was typically 6% from the measured one (167 crystals), and the shear modulus 4%, mostly too high (57)."}, "notes": ["The constants are the independent ones, in Voigt's notation, with x along a and y in the plane of a and b.", "The first three moduli are a polycrystal's, as Hill's means of Reuss's and Voigt's bounds, and they give the sound speeds and the Debye temperature. The hydrostatic bulk modulus is a single crystal's, in the limit of zero pressure. The minimum conductivity is Cahill's estimate of what vibrations alone would carry in the same solid fully disordered, at high temperature, and isn't the crystal's.", "An elastically stable crystal can still have unstable vibrations.", "The remaining notes are on the crystal's structure and ground state.", "The gap in r²SCAN is typically 20 to 30% too narrow, by our tests."], "structure": {"cell": {"a": 4.646, "c": 10.197}, "sites": [["Mg", "2b", 0, 0, 0.25], ["Mg", "4f", "1/3", "2/3", 0.0655], ["Mn", "2a", 0, 0, 0], ["H", "2c", "1/3", "2/3", 0.25], ["H", "12k", 0.1633, 0.3266, 0.5932]], "relaxed_in": "r²SCAN", "starting_structure": "a calculated one from the Materials Project"}, "values": {"bulk_modulus_GPa": 69.4, "shear_modulus_GPa": 54.4, "young_modulus_GPa": 129, "poisson_ratio": 0.19, "elastically_stable": true, "elastic_constants_GPa": {"C11": 128, "C12": 23.9, "C13": 36.1, "C33": 190, "C44": 52.6}, "density_g_per_cm3": 2.35, "hydrostatic_bulk_modulus_GPa": 67.8, "bulk_modulus_bounds_GPa": [67.8, 71.0], "shear_modulus_bounds_GPa": [54.0, 54.8], "universal_anisotropy_index": 0.12, "bulk_over_shear_modulus": 1.27, "young_moduli_along_x_y_z_GPa": [119, 119, 173], "linear_compressibilities_along_x_y_z_per_TPa": [5.85, 5.85, 3.04], "longitudinal_sound_speed_km_per_s": 7.77, "transverse_sound_speed_km_per_s": 4.81, "mean_sound_speed_km_per_s": 5.31, "debye_temperature_K": 769, "minimum_lattice_thermal_conductivity_W_per_m_K": 2.3}, "measured": ["Measured: density 2.3 g/cm³."], "ground_state": {"method": "r²SCAN", "program": "dft", "energy_above_hull_meV_per_atom": 0, "magnetic_order": "none"}, "run_times": {"this_property": ["r²SCAN relaxation in a fixed cell for the elastic constants, 5 runs (22 atoms, 147 k-points): from 8 s to 15 s (both of those: 4 steps) on 16 vCPUs (AMD EPYC), summing to 54 s."]}}